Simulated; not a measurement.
{"formula": "UPtGe", "space_group": "Pnma", "property": "electric field gradients and quadrupole couplings", "method": {"name": "r²SCAN", "program": "dft", "known_error": "These runs use the DFT code's usual PAW data, as the ground state did."}, "notes": ["The gradients are for atoms at rest. Vzz is the tensor's principal value of largest size. A coupling is the size of eQVzz/h, for the isotope's tabulated quadrupole moment Q (Stone, IAEA, INDC(NDS)-0833, 2021).", "Spin–orbit coupling is left out, which can move the gradients at and beside U and Pt. In our tests it moved some heavy elements' by next to nothing, and Bi's in Bi₂Se₃ by over half.", "We haven't compared a gradient at Pt with measurement, so the known error doesn't cover it.", "The gradients are those of the magnetic state, whose order, uneven filling of the orbitals or slight distortion can give a site a gradient or an asymmetry that the structure's symmetry forbids. Where it makes a site's atoms differ, the largest is given. An NQR line leaves out the hyperfine field of that order, which would split it.", "The remaining notes are on the crystal's structure and ground state.", "A partly filled 5f shell has several states in r²SCAN, and a calculation can end in one that is up to 0.1 eV per atom above the lowest, with another gap and another ranking of the magnetic orders. In our tests, r²SCAN's volumes for metals with moments on uranium ran from 4% too small to 7% too large.", "DFT can miss strong correlation in the 5f bands of uranium, so the real states at the Fermi level may be quite different.", "r²SCAN can give a metal moments that are too large, or that the real one lacks, and can choose the wrong order."], "caution": "Some of these results are doubtful; see the notes after them.", "values": {"sites": {"U": {"Vzz_1e21_V_per_m2": null}, "Pt": {"Vzz_1e21_V_per_m2": 18.2, "asymmetry": 0.41, "Vzz_axis": "at 87° to its shortest bond (to Ge)"}, "Ge": {"Vzz_1e21_V_per_m2": 4.12, "asymmetry": 0.19, "isotope": "73Ge", "quadrupole_coupling_size_MHz": 19.5, "highest_NQR_line_MHz": 3.25}}}, "structure": {"cell": {"a": 7.203, "b": 4.457, "c": 7.508}, "sites": [["U", "4c", 0.0078, 0.25, 0.2145], ["Pt", "4c", 0.2843, 0.25, 0.92], ["Ge", "4c", 0.1966, 0.25, 0.5881]], "relaxed_in": "r²SCAN", "starting_structure": "a calculated one from the Materials Project"}, "ground_state": {"method": "r²SCAN", "program": "dft", "energy_above_hull_meV_per_atom": 0, "magnetic_order": "antiferromagnetic"}, "notes_on_the_results": {"notes": ["In 10²¹ V/m², Vzz comes out as +7.62 (asymmetry 0.27) at U. That isn't given as a value, since the f shell may be partly filled, and this calculation can't be relied on for which of its orbitals are filled.", "By Löwdin's projections in the DFT code, Pt's d orbitals hold 8.84 electrons, and dxy + dx²−y² − (dxz + dyz)/2 − dz² is −0.05, with z along the axis of Vzz. These counts move charge from anions to cations, so they compare only between sites with like neighbours, and to about 0.03 electron. A positive imbalance makes Vzz more positive, but uneven p orbitals, which aren't counted, often outweigh it.", "The gradient at Pt is what is left of large parts that cancel.", "At Ge, a coarser mesh of k-points may change the gradient by up to a quarter, or by 0.04 × 10²¹ V/m² where it is small.", "The remaining notes are on the crystal's structure and ground state.", "The ground state's moments on uranium are the spins alone, without the orbital moments that spin–orbit coupling brings. The real moments on uranium, and their order, may be quite different, and in many such metals they vanish."]}, "run_times": {"this_property": ["r²SCAN single point with electric field gradients (24 atoms, 360 k-points, spin-polarised): 10 min on 16 vCPUs (Intel Xeon).", "r²SCAN single point with electric field gradients on a coarser k-mesh as a check (24 atoms, 200 k-points, spin-polarised): 4.9 min on 16 vCPUs (Intel Xeon).", "r²SCAN single point (24 atoms, 200 k-points, spin-polarised): 4.7 min on 16 vCPUs (Intel Xeon).", "Together these used 5.3 vCPU-hours."]}}